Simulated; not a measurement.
{"formula": "Cs2PtCl6", "space_group": "Fm-3m", "property": "effective masses", "method": {"name": "r²SCAN+rVV10 without spin–orbit coupling or phonons, as the bare bands' conductivity masses, averaged over each edge's carriers at 300 K", "program": "The DFT code and BoltzTraP2 26.3.1"}, "notes": ["The distance to the next band is the least at one k-point, among the states within 0.1 eV of the edge.", "Spin–orbit coupling on its heavy atoms can change the masses markedly.", "Spin–orbit coupling splits a degenerate valence top, and in our tests on nine cubic crystals made the holes' density-of-states mass 1.8 times lighter.", "The remaining notes are on the crystal's structure and ground state.", "In our tests on compounds of Rh, Ir, Pd, Pt or Au with oxygen or a halogen, the gap in r²SCAN+rVV10 was typically 30 to 50% narrower than HSE06's, which may itself be too wide.", "With spin–orbit coupling a gap in r²SCAN+rVV10 is usually too narrow, so it needn't be nearer the real one than the gap without."], "caution": "Some of these results are doubtful; see the notes after them.", "structure": {"cell": {"a": 10.134}, "sites": [["Cs", "8c", 0.25, 0.25, 0.25], ["Pt", "4a", 0, 0, 0], ["Cl", "24e", 0.2307, 0, 0]], "relaxed_in": "r²SCAN+rVV10", "starting_structure": "a measured one from the Crystallography Open Database"}, "values": {"electron_mass_mₑ": 0.87, "electron_density_of_states_mass_mₑ": 1.7, "effective_density_of_conduction_states_at_300_K_per_cm3": 5.7e+19, "conduction_bottom_at": "X", "distance_to_the_next_conduction_band_eV": 0.64, "hole_mass_mₑ": 5.5, "hole_density_of_states_mass_mₑ": 16, "effective_density_of_valence_states_at_300_K_per_cm3": 1.6e+21, "valence_top_at": "X", "distance_to_the_next_valence_band_eV": 0.0}, "ground_state": {"method": "r²SCAN+rVV10", "program": "dft", "energy_above_hull_meV_per_atom": 0, "magnetic_order": "none"}, "notes_on_the_results": {"notes": ["Two bands meet at the valence top."], "on_the_method": {"known_error": "We have no test on bands as narrow as its holes', whose masses depend strongly on the functional, and whose real carriers often hop as small polarons."}}, "run_times": {"this_property": ["r²SCAN+rVV10 single point with band energies, 3 runs (9 atoms, 4×4×4 k-mesh): from 6 s (bands at 1 k-point) to 8 s (bands at 16 k-points) on 4 vCPUs (AMD EPYC), summing to 21 s.", "r²SCAN+rVV10 single point with band energies, 4 runs (9 atoms, 4×4×4 k-mesh): from 8 s (bands at 80 k-points) to 16 s (bands at 320 k-points) on 16 vCPUs (AMD EPYC), summing to 43 s.", "BoltzTraP2, band interpolation and Boltzmann transport (9 atoms, 7 bands, 187 irreducible k-points): 8 s on 4 vCPUs (Intel Xeon).", "Together these used 13 vCPU-minutes."]}}